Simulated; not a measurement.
{"formula": "YPd3", "space_group": "Pm-3m", "property": "relaxed structure and ground state", "method": {"name": "B3LYP", "program": "dft", "in_general": "The crystal is relaxed with density functional theory in a plane-wave PAW code, using B3LYP, a hybrid functional that was fitted to molecules, with a fifth of exact exchange, with spin. DFT starts from a learned potential's guess (PET-MAD or PET-OMat) where that lies near the starting structure, and from the starting structure too where the guess goes far. A few collinear magnetic orders are tried wherever a moment survives, and the relaxation keeps the starting symmetry unless such an order lowers it. All this is at 0 K, for perfectly ordered crystals, without zero-point energy, spin–orbit coupling, a Hubbard U or long-range dispersion forces. Here r²SCAN relaxes each crystal first and searches its magnetic orders. B3LYP then relaxes it again on a coarser k-mesh, and its energy is corrected to the usual mesh by the change that r²SCAN shows between the two. In HSE06, where we tested it, that leaves an error of about 2 meV per atom in an insulator, and up to 20 in a metal. Where both functionals give a crystal no moments and a gap of over 0.15 eV, and r²SCAN shows that the coarser mesh displaces its structure, that is corrected in the same way."}, "notes": ["B3LYP began from r²SCAN's result, and ran on a coarser k-mesh. Its energy is corrected to the usual mesh by the change that r²SCAN shows between the two, which in a metal leaves it uncertain by 5 to 20 meV per atom."], "values": {"volume_Å3_per_atom": 18.1, "density_g_per_cm3": 9.36, "formation_energy_eV_per_atom": -1.087, "band_gap_eV": 0.0, "magnetic_order": "none"}, "structure": {"cell": {"a": 4.168}, "sites": [["Y", "1a", 0, 0, 0], ["Pd", "3c", 0, 0.5, 0.5]], "relaxed_in": "B3LYP", "starting_structure": "a measured one from the Crystallography Open Database", "before_relaxation": {"space_group": "Pm-3m", "cell": {"a": 4.068}, "sites": [["Y", "1a", 0, 0, 0], ["Pd", "3c", 0, 0.5, 0.5]]}}, "measured": ["Measured at an unlisted temperature: a = 4.068 Å (Loebich and Raub, Journal of the Less-Common Metals 30, 47, 1973; COD 1522384). The relaxed volume is 7.6% larger."], "notes_on_the_results": {"notes": ["Relaxed YPd₃: space group Pm-3m, 4 atoms in the primitive cell, 18.10 Å³ per atom, 9.36 g/cm³", "Neighbours: Y has 12 Pd at 2.95 Å [cuboctahedron]. Pd has 4 Y at 2.95 Å and 8 Pd at 2.95 Å [cuboctahedron].", "Formation energy: −1.087 eV per atom, from hcp Y (space group P6_3/mmc, antiferromagnetic in the lowest state that our search found in B3LYP, unlike the real metal) and fcc Pd (space group Fm-3m, ferromagnetic in the lowest state that our search found in B3LYP, unlike the real metal).", "Magnetism: no moments. No lower state with moments came from a search in r²SCAN, or from a start with high spins in B3LYP.", "r²SCAN had relaxed the crystal to 17.17 Å³ per atom.", "Band gap (B3LYP): none, so it is a metal."]}, "run_times": {"this_calculation": ["r²SCAN single point, 6 runs (4 atoms): from 4 s (500 k-points, spin-polarised, light settings) to 5 s (2,916 k-points) on 4 vCPUs (AMD EPYC), summing to 27 s.", "r²SCAN relaxation, 2 runs (4 atoms): 5 s (9×9×9 k-mesh, 2 steps) and 13 s (3,456 k-points, 5 steps) on 4 vCPUs (AMD EPYC).", "B3LYP single point, 3 runs (4 atoms, 500 k-points): from 34 s to 5.9 min (both of those: spin-polarised) on 16 vCPUs, summing to 7.7 min.", "B3LYP relaxation (4 atoms, 500 k-points, 5 steps): 3.0 min on 16 vCPUs (Intel Xeon).", "Together these used 2.9 vCPU-hours."]}}